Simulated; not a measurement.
{"formula": "TaTeCl9", "space_group": "P-1", "property": "electric field gradients and quadrupole couplings", "method": {"name": "r²SCAN+rVV10", "program": "dft", "known_error": "In our tests on 74 crystals, 83 quadrupole couplings of various elements lay typically 10% from the measured ones, and within 25% four times in five, though small ones can be far off."}, "notes": ["The gradients are for atoms at rest. Vzz is the tensor's principal value of largest size. A coupling is the size of eQVzz/h, for the isotope's tabulated quadrupole moment Q (Stone, IAEA, INDC(NDS)-0833, 2021). A site's number counts its element's sites in the structure's order.", "Spin–orbit coupling is left out, which can move the gradients at and beside Ta and Te. In our tests it moved some heavy elements' by next to nothing, and Bi's in Bi₂Se₃ by over half.", "The remaining notes are on the crystal's structure and ground state.", "In a crystal of molecules, the gap in r²SCAN+rVV10 was typically 35 to 45% narrower than by G₀W₀ in our tests."], "caution": "Some of these results are doubtful; see the notes after them.", "structure": {"cell": {"a": 6.328, "b": 9.186, "c": 11.197, "alpha": 105.51, "beta": 106.86, "gamma": 91.18}, "sites": [["Ta", "2i", 0.1255, 0.2566, 0.2028], ["Te", "2i", 0.2986, 0.3258, 0.6662], ["Cl", "2i", 0.0177, 0.9636, 0.7781], ["Cl", "2i", 0.0542, 0.8041, 0.4373], ["Cl", "2i", 0.1068, 0.6091, 0.6712], ["Cl", "2i", 0.1449, 0.7541, 0.9873], ["Cl", "2i", 0.2558, 0.5086, 0.2022], ["Cl", "2i", 0.2811, 0.3608, 0.8757], ["Cl", "2i", 0.3772, 0.1465, 0.1061], ["Cl", "2i", 0.4066, 0.301, 0.4126], ["Cl", "2i", 0.4771, 0.1049, 0.6642]], "relaxed_in": "r²SCAN+rVV10", "starting_structure": "a calculated one from the Materials Project"}, "values": {"sites": {"Ta": {"Vzz_1e21_V_per_m2": 4.29, "asymmetry": 0.81, "isotope": "181Ta", "quadrupole_coupling_size_MHz": 329, "highest_NQR_line_MHz": 65.6}, "Te": {"Vzz_1e21_V_per_m2": -26.8, "asymmetry": 0.04}, "Cl1": {"Vzz_1e21_V_per_m2": 7.33, "asymmetry": 0.06, "Vzz_axis": "towards a neighbouring Ta", "isotope": "35Cl", "quadrupole_coupling_size_MHz": 14.5, "highest_NQR_line_MHz": 7.25}, "Cl2": {"Vzz_1e21_V_per_m2": 27.9, "asymmetry": 0.05, "Vzz_axis": "towards a neighbouring Te", "isotope": "35Cl", "quadrupole_coupling_size_MHz": 55.2, "highest_NQR_line_MHz": 27.6}, "Cl3": {"Vzz_1e21_V_per_m2": 11.7, "asymmetry": 0.43, "Vzz_axis": "at 19° to its shortest bond (to Ta)", "isotope": "35Cl", "quadrupole_coupling_size_MHz": 23.2, "highest_NQR_line_MHz": 11.9}, "Cl4": {"Vzz_1e21_V_per_m2": 7.17, "asymmetry": 0.12, "Vzz_axis": "towards a neighbouring Ta", "isotope": "35Cl", "quadrupole_coupling_size_MHz": 14.2, "highest_NQR_line_MHz": 7.1}, "Cl5": {"Vzz_1e21_V_per_m2": 10.9, "asymmetry": 0.41, "Vzz_axis": "at 18° to its shortest bond (to Ta)", "isotope": "35Cl", "quadrupole_coupling_size_MHz": 21.5, "highest_NQR_line_MHz": 11.0}, "Cl6": {"Vzz_1e21_V_per_m2": 29.4, "asymmetry": 0.01, "Vzz_axis": "towards a neighbouring Te", "isotope": "35Cl", "quadrupole_coupling_size_MHz": 58.0, "highest_NQR_line_MHz": 29.0}, "Cl7": {"Vzz_1e21_V_per_m2": 7.18, "asymmetry": 0.1, "Vzz_axis": "towards a neighbouring Ta", "isotope": "35Cl", "quadrupole_coupling_size_MHz": 14.2, "highest_NQR_line_MHz": 7.1}, "Cl8": {"Vzz_1e21_V_per_m2": 9.57, "asymmetry": 0.5, "Vzz_axis": "at 14° to its shortest bond (to Ta)", "isotope": "35Cl", "quadrupole_coupling_size_MHz": 18.9, "highest_NQR_line_MHz": 9.84}, "Cl9": {"Vzz_1e21_V_per_m2": 27.5, "asymmetry": 0.03, "Vzz_axis": "towards a neighbouring Te", "isotope": "35Cl", "quadrupole_coupling_size_MHz": 54.4, "highest_NQR_line_MHz": 27.2}}}, "ground_state": {"method": "r²SCAN+rVV10", "program": "dft", "energy_above_hull_meV_per_atom": 0, "magnetic_order": "none"}, "notes_on_the_results": {"notes": ["By Löwdin's projections, Cl2's p orbital along the axis of Vzz holds 1.43 electrons, and the two across it 1.92 each on average; Cl6's p orbital along the axis of Vzz holds 1.41 electrons, and the two across it 1.93 each on average; Cl9's p orbital along the axis of Vzz holds 1.44 electrons, and the two across it 1.93 each on average. These counts move charge from anions to cations, so they compare only between sites with like neighbours, and to about 0.03 electron. In our tests such counts followed large changes of a gradient, but not always those of about 10%.", "Where the asymmetry is near 1, Vzz's sign and axis say little."]}, "run_times": {"this_property": ["r²SCAN+rVV10 single point with electric field gradients (22 atoms, 60 k-points): 21 s on 16 vCPUs (Intel Xeon).", "r²SCAN+rVV10 single point (22 atoms, 60 k-points): 31 s on 16 vCPUs (Intel Xeon).", "Together these used 14 vCPU-minutes."]}}